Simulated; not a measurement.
{"formula": "Rb2PdTe2", "space_group": "Immm", "property": "infrared spectrum", "method": {"name": "r²SCAN+rVV10, from the harmonic vibrations at Γ and the Born charges, with the response to a field in r²SCAN", "program": "dft", "known_error": "In our tests of r²SCAN on 200 measured infrared and Raman lines of 41 crystals, half of the frequencies were within 1.6% and nine in ten within 7%, soft ones worst, but no intensity was compared with a measurement."}, "notes": ["By symmetry, the optical modes are 2Ag + B1g + B2g + 2B3g, seen in Raman spectra alone; and 2B1u + 2B2u + 2B3u, seen in infrared spectra alone.", "Only a few kinds of bond are examined in naming a mode's motion, so it may also stretch others.", "The lines are at their harmonic, transverse frequencies. Stability away from Γ wasn't calculated. Intensities are areas, averaged over directions and for a mole of the formula as it's written. A relative one has the largest as 100, and is null where symmetry forbids the line. Brackets give the direction of the field that is absorbed. Only the main shares of the kinetic energy are given.", "The values leave out spin–orbit coupling.", "The remaining notes are on the crystal's structure and ground state.", "Without spin–orbit coupling, a narrow gap in r²SCAN+rVV10 of a compound of Sb, Te, Hg or Tl can be too wide as well as too narrow.", "With spin–orbit coupling a gap in r²SCAN+rVV10 is usually too narrow, so it needn't be nearer the real one than the gap without."], "structure": {"cell": {"a": 4.028, "b": 8.082, "c": 10.614}, "sites": [["Rb", "4i", 0, 0, 0.3013], ["Pd", "2b", 0, 0.5, 0.5], ["Te", "4g", 0, 0.2155, 0]], "relaxed_in": "r²SCAN+rVV10", "starting_structure": "a calculated one from the Materials Project"}, "values": {"infrared_active_lines": 6, "strongest_line_cm-1": 196, "its_intensity_km_per_mol": 92.3, "total_intensity_km_per_mol": 241, "highest_polar_longitudinal_frequency_cm-1": 202, "lines": [{"frequency_cm-1": 43, "symmetry": "B3g", "relative_intensity": null, "raman_active": true, "kinetic_energy": "Te 61%, Rb 39%"}, {"frequency_cm-1": 50, "symmetry": "B2g", "relative_intensity": null, "raman_active": true, "kinetic_energy": "Rb 100%"}, {"frequency_cm-1": 59, "symmetry": "B3u (∥ a)", "relative_intensity": 35, "raman_active": false, "kinetic_energy": "Rb 68%, Te 21%"}, {"frequency_cm-1": 72, "symmetry": "B2u (∥ b)", "relative_intensity": 53, "raman_active": false, "kinetic_energy": "Rb 68%, Te 19%"}, {"frequency_cm-1": 83, "symmetry": "Ag", "relative_intensity": null, "raman_active": true, "kinetic_energy": "Rb 92%"}, {"frequency_cm-1": 87, "symmetry": "B1u (∥ c)", "relative_intensity": 38, "raman_active": false, "kinetic_energy": "Pd 61%, Rb 39%"}, {"frequency_cm-1": 93, "symmetry": "B3g", "relative_intensity": null, "raman_active": true, "kinetic_energy": "Rb 61%, Te 39%"}, {"frequency_cm-1": 111, "symmetry": "B1u (∥ c)", "relative_intensity": 29, "raman_active": false, "kinetic_energy": "Te 52%, Rb 29%, Pd 19%"}, {"frequency_cm-1": 122, "symmetry": "B1g", "relative_intensity": null, "raman_active": true, "kinetic_energy": "Te 100%", "motion": "stretches Pd–Te"}, {"frequency_cm-1": 148, "symmetry": "Ag", "relative_intensity": null, "raman_active": true, "kinetic_energy": "Te 92%"}, {"frequency_cm-1": 194, "symmetry": "B2u (∥ b)", "relative_intensity": 6, "raman_active": false, "kinetic_energy": "Pd 66%, Te 33%", "motion": "stretches Pd–Te"}, {"frequency_cm-1": 196, "symmetry": "B3u (∥ a)", "relative_intensity": 100, "raman_active": false, "kinetic_energy": "Pd 69%, Te 31%", "motion": "stretches Pd–Te"}]}, "ground_state": {"method": "r²SCAN+rVV10", "program": "dft", "energy_above_hull_meV_per_atom": 0, "magnetic_order": "none"}, "notes_on_the_results": {"notes": ["The Born charges, as means over directions and each element's atoms, are 1.20 for Rb, 0.35 for Pd and −1.38 for Te. A line's dipole needn't follow from the mean Born charges, since their principal values run from −0.78 to 2.03 for Pd and from −2.03 to −0.97 for Te."]}, "run_times": {"this_property": ["r²SCAN+rVV10 finite-difference Γ-point phonons with their ground state (5 atoms, 135 k-points): 25 s on 16 vCPUs (AMD EPYC).", "r²SCAN DFPT permittivity and Born charges with their ground state (5 atoms, 135 k-points, 648-point k-mesh for the density and further k-points of its own for the field's response): 38 s on 16 vCPUs (AMD EPYC).", "Together these used 17 vCPU-minutes."]}}